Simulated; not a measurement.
{"material": "TiTe on 3C-SiC(001)", "family": "contacts to silicon carbide", "design": {"semiconductor": "3C-SiC", "face": "(001)", "contact": "TiTe"}, "name": "TiTe on 3C-SiC(001)", "semiconductor": "3C-SiC", "semiconductor_face": "(001)", "contact": "TiTe", "contact_structure": "relaxed from COD 1539681", "contact_space_group": "P6_3/mmc", "spin": "none, so any magnetic order is left out", "terminating_element": null, "segregated_element": null, "method": "Periodic cells of alternating semiconductor and contact, each with two interfaces and its own orientation of the contact, which takes the strain. The learned potential PET-MAD chose each cell's endings and arrangement. Our DFT code then relaxed all but the semiconductor's middle in r²SCAN (PAW, 480 eV). A barrier joins r²SCAN's Fermi level to the bulk's HSE06 band edges through the electrostatic potential in that middle, with spin–orbit coupling in the valence edge. It and the interface energy are means of the cell's two interfaces. The interface energy is against the bulk semiconductor and the strained contact, whose strain energy is the learned potential's, at the chemical potentials given, which are in the middle of any range that is left free, and against the pure element for any added atoms. That with no reservoir has each cell at the potentials that favour it least, of those that the two crystals allow. A relaxation has settled once its forces are under 0.12 eV/Å and the next step promises under 0.03 eV, or once they are under 0.35 eV/Å and two steps have gained under 0.03 eV.", "check_against_measurements": {"summary": "This method failed its comparison with measurements on such contacts. Against 8 published barriers of cleanly laid or reacted contacts on bare 6H-SiC, it was 0.39 eV off (root mean square), and 0.18 eV too high on average. Seven more, on oxygen-covered 3C-SiC, were 0.71 eV too low. Over all 15, the difference between two contacts was 0.51 eV off, which is worse than the 0.41 eV of predicting none, and had the right sign in only 12 of 23 pairs that differ by 0.2 eV or more. Most compounds, and interface energies, are unchecked. The calculated gaps are 0.11 to 0.14 eV under the measured ones in Hara's thesis (Kyoto University). So these values are this method's, and aren't known to be a real contact's.", "properties": {}}, "notes": ["with one cell, the barrier is that of the arrangement found, and another search could give a different one", "every interface is clean and at 0 K; the search lets the outer 3 to 4 Å of each crystal mix, which for a reactive metal can take up most or all of the contact, as that may be only 11 Å thick", "the search is short and can miss the lowest arrangement, and the barriers have no image lowering or band bending", "the k-mesh is shifted to leave out the zone's centre, so states at a band's very edge aren't sampled; a negative barrier means that the Fermi level lies in the band, and its size is rough", "VASP supplied the band edges' small steps from the k-mesh to the true extrema, and the spin–orbit shift"], "electron_barrier_eV": 0.36, "hole_barrier_eV": 1.86, "hse06_band_gap_eV": 2.22, "interface_energy_J_per_m2": 1.77, "interface_energy_with_no_reservoir_J_per_m2": 1.96, "values_are": "means over the cells", "cells_without_a_result": 0, "barrier_standard_error_eV": 0.29, "barrier_standard_error_is": "from the difference between a cell's two interfaces", "chemical_potentials_against_the_elements_eV": {"Si": -0.36, "C": -0.36, "Ti": -0.69, "Te": -0.69}, "cells": [{"contact_face": "(0001)", "contact_strains_percent": [-0.3, -4.1], "area_angstrom2": 56.9, "formula": "C66Si66Te20Ti22", "electron_barrier_eV": 0.36, "hole_barrier_eV": 1.86, "interface_energy_J_per_m2": 1.77, "rough_electron_barriers_at_the_semiconductors_upper_and_lower_faces_from_the_field_in_its_middle_eV": [0.65, 0.06], "k_mesh": [6, 4, 1], "largest_force_eV_per_angstrom": 0.053, "relaxation_settled": true, "thickest_mixed_layer_angstrom": 0.0, "contact_atoms": 42, "contact_atoms_over_3.6_angstrom_from_the_semiconductors": 27, "structure_from_the_learned_potential": {"lattice_angstrom": [[-6.157, 0.0, 0.0], [-3.079, -9.236, 0.0], [-2.752, -2.778, 39.981]], "species": ["Te", "Te", "Te", "Te", "Te", "Ti", "Ti", "Si", "Si", "Si", "Si", "Si", "Si", "C", "C", "C", "C", "C", "C", "Si", "Si", "Si", "Si", "Si", "Si", "C", "C", "C", "C", "C", "C", "Si", "Si", "Si", "Si", "Si", "Si", "C", "C", "C", "C", "C", "C", "Si", "Si", "Si", "Si", "Si", "Si", "C", "C", "C", "C", "C", "C", "Si", "Si", "Si", "Si", "Si", "Si", "C", "C", "C", "C", "C", "C", "Si", "Si", "Si", "Si", "Si", "Si", "C", "C", "C", "C", "C", "C", "Si", "Si", "Si", "Si", "Si", "Si", "C", "C", "C", "C", "C", "C", "Si", "Si", "Si", "Si", "Si", "Si", "C", "C", "C", "C", "C", "C", "Si", "Si", "Si", "Si", "Si", "Si", "C", "C", "C", "C", "C", "C", "Si", "Si", "Si", "Si", "Si", "Si", "C", "C", "C", "C", "C", "C", "Si", "Si", "Si", "Si", "Si", "Si", "C", "C", "C", "C", "C", "C", "Ti", "Ti", "Ti", "Ti", "Ti", "Te", "Te", "Te", "Te", "Te", "Ti", "Ti", "Ti", "Ti", "Ti", "Te", "Te", "Te", "Te", "Te", "Ti", "Ti", "Ti", "Ti", "Ti", "Te", "Te", "Te", "Te", "Te", "Ti", "Ti", "Ti", "Ti", "Ti"], "cartesian_positions_angstrom": [[-5.272, -1.534, -13.48], [-5.313, -8.958, -13.338], [-2.229, -3.344, -13.339], [-5.328, -5.217, -13.271], [-8.409, -7.078, -13.27], [-3.106, -9.144, -11.377], [-6.184, -3.159, -11.373], [-1.874, -1.534, -10.359], [-1.827, -4.692, -10.358], [-4.907, -7.614, -10.358], [-7.385, -7.673, -10.322], [-4.306, -4.63, -10.32], [-4.299, -1.533, -10.313], [-1.521, -3.082, -9.294], [-4.601, -9.222, -9.293], [-7.714, -9.23, -9.251], [-4.634, -3.073, -9.252], [-4.622, -6.137, -9.23], [-7.7, -6.167, -9.229], [-3.069, -3.088, -8.175], [-6.149, -9.216, -8.174], [-0.007, 0.003, -8.169], [-6.163, -3.073, -8.169], [-6.159, -6.122, -8.163], [-3.08, -6.184, -8.163], [-3.073, -1.534, -7.099], [-6.162, -1.536, -7.093], [-6.155, -7.684, -7.086], [-3.076, -4.622, -7.087], [-3.084, -7.709, -7.075], [-6.161, -4.597, -7.075], [-4.616, -1.537, -5.996], [-1.54, -1.537, -5.99], [-7.695, -7.698, -5.989], [-4.616, -4.612, -5.989], [-4.62, -7.696, -5.985], [-1.542, -4.613, -5.985], [-1.541, -3.074, -4.901], [-1.541, 0.0, -4.901], [-4.617, -3.074, -4.904], [-4.617, -0.0, -4.904], [-7.697, -6.156, -4.904], [-4.618, -6.154, -4.904], [-6.157, -6.157, -3.81], [-6.157, -3.079, -3.81], [-3.079, -6.157, -3.81], [-3.079, -3.079, -3.81], [-3.079, 0.0, -3.81], [0.0, 0.0, -3.81], [-6.157, -4.618, -2.721], [-6.157, -1.539, -2.721], [-3.079, -4.618, -2.721], [-3.079, -1.539, -2.721], [-6.157, -7.696, -2.721], [-3.079, -7.696, -2.721], [-4.618, -7.696, -1.633], [-4.618, -4.618, -1.633], [-7.696, -7.696, -1.633], [-1.539, -4.618, -1.633], [-1.539, -1.539, -1.633], [-4.618, -1.539, -1.633], [-4.618, -6.157, -0.544], [-4.618, -3.079, -0.544], [-7.696, -6.157, -0.544], [-1.539, -3.079, -0.544], [-1.539, 0.0, -0.544], [-4.618, 0.0, -0.544], [-3.079, -9.236, 0.544], [-3.079, -6.157, 0.544], [-6.157, -9.236, 0.544], [-6.157, -6.157, 0.544], [-6.157, -3.079, 0.544], [-3.079, -3.079, 0.544], [-3.079, -7.696, 1.633], [-3.079, -4.618, 1.633], [-6.157, -7.696, 1.633], [-6.157, -4.618, 1.633], [-6.157, -1.539, 1.633], [-3.079, -1.539, 1.633], [-4.618, -1.539, 2.721], [-7.696, -7.696, 2.721], [-1.539, -1.539, 2.721], [-4.618, -7.696, 2.721], [-4.618, -4.618, 2.721], [-1.539, -4.618, 2.721], [-7.696, -9.236, 3.81], [-7.696, -6.157, 3.81], [-4.618, -9.236, 3.81], [-4.618, -6.157, 3.81], [-4.618, -3.079, 3.81], [-1.539, -3.079, 3.81], [-3.078, -3.078, 4.9], [-6.157, -9.24, 4.9], [-6.157, -3.078, 4.9], [-3.078, -9.24, 4.9], [-3.078, -6.159, 4.902], [-6.157, -6.159, 4.903], [-3.078, -7.704, 5.988], [-3.077, -4.614, 5.988], [-6.158, -7.704, 5.989], [-6.159, -4.614, 5.989], [-6.156, -1.542, 5.993], [-3.078, -1.541, 5.993], [-4.617, -4.612, 7.076], [-4.617, -7.71, 7.077], [-7.696, -7.708, 7.082], [-1.54, -4.614, 7.082], [-1.538, -1.545, 7.086], [-4.616, -1.542, 7.087], [-4.616, -6.161, 8.14], [-7.698, -6.162, 8.155], [-1.536, -0.012, 8.18], [-4.616, -3.076, 8.181], [-1.54, -3.078, 8.185], [-4.618, -0.009, 8.185], [-3.088, -6.163, 9.225], [-6.148, -6.163, 9.228], [-3.074, -0.013, 9.277], [-6.153, -3.078, 9.278], [-0.002, -0.015, 9.279], [-3.081, -3.076, 9.279], [-6.145, -7.688, 10.317], [-6.145, -4.64, 10.318], [-3.092, -7.679, 10.332], [-3.092, -4.647, 10.332], [-3.077, -1.546, 10.394], [-6.155, -1.545, 10.395], [-7.702, -7.654, 11.396], [-7.702, -4.673, 11.396], [-4.608, -7.677, 11.452], [-4.609, -4.654, 11.453], [-4.614, -1.539, 11.521], [-1.536, -1.552, 11.521], [-7.667, -9.142, 12.519], [-1.51, -3.183, 12.522], [-7.597, -6.162, 12.558], [-4.645, -3.132, 12.595], [-4.646, -9.196, 12.596], [-4.682, -6.165, 12.622], [-6.207, -7.876, 13.581], [-6.207, -4.44, 13.58], [-3.036, -2.868, 13.771], [-6.112, -0.21, 13.77], [-3.027, -6.163, 13.815], [-0.797, -2.449, 15.666], [-3.873, -0.638, 15.67], [-7.008, -6.158, 15.808], [-3.957, -4.376, 15.845], [-3.952, -7.947, 15.85], [-2.86, -2.462, 17.544], [-5.936, -0.638, 17.543], [-6.053, -8.055, 17.599], [-2.878, -6.154, 17.635], [-6.056, -4.253, 17.603], [-1.887, -0.625, 19.372], [-8.078, -8.029, 19.418], [-5.012, -6.157, 19.39], [-1.922, -4.295, 19.437], [-4.964, -2.457, 19.392], [-2.899, -2.419, 21.228], [-6.002, -0.63, 21.222], [-5.981, -8.033, 21.203], [-2.929, -6.187, 21.214], [-5.982, -4.292, 21.221], [-3.935, -0.591, 23.047], [-3.934, -8.031, 23.044], [-6.986, -6.175, 23.028], [-3.883, -4.308, 23.014], [-0.828, -2.453, 23.056], [-2.938, -2.386, 24.878], [-5.999, -0.611, 24.945], [-6.002, -8.002, 24.941], [-2.933, -6.235, 24.871], [-5.919, -4.321, 24.835]]}, "structure_relaxed_in_r2scan": {"lattice_angstrom": [[-6.157, 0.0, 0.0], [-3.079, -9.236, 0.0], [-2.712, -2.782, 39.927]], "species": ["Te", "Te", "Te", "Te", "Te", "Ti", "Ti", "Si", "Si", "Si", "Si", "Si", "Si", "C", "C", "C", "C", "C", "C", "Si", "Si", "Si", "Si", "Si", "Si", "C", "C", "C", "C", "C", "C", "Si", "Si", "Si", "Si", "Si", "Si", "C", "C", "C", "C", "C", "C", "Si", "Si", "Si", "Si", "Si", "Si", "C", "C", "C", "C", "C", "C", "Si", "Si", "Si", "Si", "Si", "Si", "C", "C", "C", "C", "C", "C", "Si", "Si", "Si", "Si", "Si", "Si", "C", "C", "C", "C", "C", "C", "Si", "Si", "Si", "Si", "Si", "Si", "C", "C", "C", "C", "C", "C", "Si", "Si", "Si", "Si", "Si", "Si", "C", "C", "C", "C", "C", "C", "Si", "Si", "Si", "Si", "Si", "Si", "C", "C", "C", "C", "C", "C", "Si", "Si", "Si", "Si", "Si", "Si", "C", "C", "C", "C", "C", "C", "Si", "Si", "Si", "Si", "Si", "Si", "C", "C", "C", "C", "C", "C", "Ti", "Ti", "Ti", "Ti", "Ti", "Te", "Te", "Te", "Te", "Te", "Ti", "Ti", "Ti", "Ti", "Ti", "Te", "Te", "Te", "Te", "Te", "Ti", "Ti", "Ti", "Ti", "Ti", "Te", "Te", "Te", "Te", "Te", "Ti", "Ti", "Ti", "Ti", "Ti"], "cartesian_positions_angstrom": [[-5.34, -1.534, -13.434], [-5.381, -8.972, -13.245], [-2.293, -3.345, -13.249], [-5.364, -5.254, -13.208], [-8.437, -7.039, -13.205], [-3.13, -9.149, -11.299], [-6.204, -3.165, -11.298], [-1.874, -1.539, -10.35], [-1.834, -4.707, -10.346], [-4.912, -7.604, -10.347], [-7.349, -7.696, -10.328], [-4.269, -4.614, -10.325], [-4.277, -1.54, -10.324], [-1.518, -3.095, -9.295], [-4.597, -9.216, -9.297], [-7.706, -9.238, -9.257], [-4.626, -3.075, -9.252], [-4.626, -6.122, -9.239], [-7.705, -6.192, -9.239], [-3.067, -3.094, -8.175], [-6.146, -9.219, -8.177], [-0.0, -0.005, -8.172], [-6.157, -3.072, -8.171], [-6.162, -6.117, -8.171], [-3.084, -6.197, -8.171], [-3.067, -1.538, -7.097], [-6.161, -1.538, -7.091], [-6.152, -7.684, -7.09], [-3.073, -4.63, -7.09], [-3.084, -7.716, -7.074], [-6.163, -4.598, -7.074], [-4.614, -1.539, -5.998], [-1.537, -1.539, -5.988], [-7.694, -7.698, -5.993], [-4.615, -4.615, -5.994], [-4.621, -7.699, -5.987], [-1.542, -4.615, -5.987], [-1.541, -3.077, -4.901], [-1.541, -0.001, -4.901], [-4.616, -3.077, -4.907], [-4.616, -0.002, -4.907], [-7.696, -6.158, -4.905], [-4.618, -6.156, -4.905], [-6.157, -6.157, -3.81], [-6.157, -3.079, -3.81], [-3.079, -6.157, -3.81], [-3.079, -3.079, -3.81], [-3.079, 0.0, -3.81], [0.0, 0.0, -3.81], [-6.157, -4.618, -2.721], [-6.157, -1.539, -2.721], [-3.079, -4.618, -2.721], [-3.079, -1.539, -2.721], [-6.157, -7.696, -2.721], [-3.079, -7.696, -2.721], [-4.618, -7.696, -1.633], [-4.618, -4.618, -1.633], [-7.696, -7.696, -1.633], [-1.539, -4.618, -1.633], [-1.539, -1.539, -1.633], [-4.618, -1.539, -1.633], [-4.618, -6.157, -0.544], [-4.618, -3.079, -0.544], [-7.696, -6.157, -0.544], [-1.539, -3.079, -0.544], [-1.539, 0.0, -0.544], [-4.618, 0.0, -0.544], [-3.079, -9.236, 0.544], [-3.079, -6.157, 0.544], [-6.157, -9.236, 0.544], [-6.157, -6.157, 0.544], [-6.157, -3.079, 0.544], [-3.079, -3.079, 0.544], [-3.079, -7.696, 1.633], [-3.079, -4.618, 1.633], [-6.157, -7.696, 1.633], [-6.157, -4.618, 1.633], [-6.157, -1.539, 1.633], [-3.079, -1.539, 1.633], [-4.618, -1.539, 2.721], [-7.696, -7.696, 2.721], [-1.539, -1.539, 2.721], [-4.618, -7.696, 2.721], [-4.618, -4.618, 2.721], [-1.539, -4.618, 2.721], [-7.696, -9.236, 3.81], [-7.696, -6.157, 3.81], [-4.618, -9.236, 3.81], [-4.618, -6.157, 3.81], [-4.618, -3.079, 3.81], [-1.539, -3.079, 3.81], [-3.078, -3.076, 4.902], [-6.157, -9.238, 4.902], [-6.157, -3.076, 4.902], [-3.078, -9.239, 4.902], [-3.078, -6.157, 4.905], [-6.157, -6.157, 4.905], [-3.077, -7.703, 5.988], [-3.077, -4.612, 5.988], [-6.158, -7.702, 5.99], [-6.158, -4.612, 5.989], [-6.156, -1.54, 5.993], [-3.078, -1.538, 5.993], [-4.617, -4.607, 7.078], [-4.617, -7.707, 7.078], [-7.696, -7.704, 7.084], [-1.539, -4.61, 7.084], [-1.538, -1.542, 7.089], [-4.617, -1.538, 7.089], [-4.617, -6.157, 8.139], [-7.697, -6.157, 8.154], [-1.537, -0.008, 8.18], [-4.615, -3.071, 8.181], [-1.539, -3.075, 8.185], [-4.617, -0.005, 8.185], [-3.089, -6.157, 9.223], [-6.147, -6.158, 9.229], [-3.074, -0.009, 9.282], [-6.153, -3.07, 9.283], [-0.001, -0.011, 9.282], [-3.079, -3.068, 9.283], [-6.145, -7.68, 10.318], [-6.145, -4.635, 10.318], [-3.097, -7.671, 10.327], [-3.097, -4.644, 10.329], [-3.074, -1.541, 10.398], [-6.152, -1.537, 10.398], [-7.712, -7.653, 11.377], [-7.711, -4.662, 11.379], [-4.606, -7.669, 11.462], [-4.606, -4.647, 11.463], [-4.61, -1.546, 11.524], [-1.532, -1.533, 11.523], [-7.664, -9.144, 12.502], [-1.505, -3.169, 12.503], [-7.607, -6.158, 12.558], [-4.651, -3.143, 12.593], [-4.652, -9.172, 12.593], [-4.692, -6.158, 12.62], [-6.314, -7.89, 13.541], [-6.317, -4.417, 13.544], [-3.039, -2.956, 13.785], [-6.115, -0.126, 13.78], [-3.048, -6.159, 13.844], [-0.793, -2.476, 15.694], [-3.869, -0.621, 15.677], [-7.003, -6.16, 15.802], [-3.954, -4.374, 15.912], [-3.952, -7.95, 15.914], [-2.866, -2.468, 17.541], [-5.928, -0.622, 17.537], [-6.083, -8.038, 17.599], [-2.846, -6.157, 17.626], [-6.071, -4.294, 17.607], [-1.894, -0.625, 19.384], [-8.078, -8.032, 19.445], [-5.002, -6.161, 19.415], [-1.918, -4.298, 19.453], [-4.969, -2.463, 19.4], [-2.898, -2.438, 21.241], [-6.014, -0.645, 21.232], [-5.981, -8.025, 21.225], [-2.923, -6.174, 21.236], [-5.983, -4.294, 21.252], [-3.933, -0.598, 23.048], [-3.928, -8.033, 23.046], [-6.994, -6.18, 23.051], [-3.883, -4.306, 23.033], [-0.838, -2.456, 23.075], [-2.952, -2.345, 24.943], [-5.977, -0.621, 24.942], [-5.998, -8.002, 24.933], [-2.941, -6.272, 24.923], [-5.918, -4.334, 24.852]]}}], "notes_on_the_results": {"notes": ["the search could add or remove atoms at the chemical potentials given, as if from a reservoir, and the interface energy includes what that gained; had the two crystals been their only source, with pure elements left over, the same cells would give 1.96 J/m², or less if those elements reacted in turn"]}, "run_times": ["structure search with the learned potential PET-MAD (174 atoms): 950 s on 16 vCPUs (AMD EPYC).", "r²SCAN relaxation in our DFT code (174 atoms): 189 s on 16 vCPUs (Intel Xeon).", "r²SCAN single point in our DFT code (174 atoms): 2,791 s on 16 vCPUs (Intel Xeon)."]}